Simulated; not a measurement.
{"material": "amorphous SiO₂/largely crystalline HfO₂ with an oxide layer of 75% Al and 25% Li", "family": "dipole layers between amorphous silica and largely crystalline hafnia", "design": {"dopant": "Al", "codopant": "Li", "share": 25}, "added_cations_1e14_per_cm2": {"Al": 5.44, "Li": 1.81}, "method": "Learned potentials made this structure. NEP89 quenched the two films, and PET-MAD relaxed them, and then, with every mass set to 25 u, melted the middle of the stack at 5000 K, held it at 3200 K for 4.5 ps, cooled it to 1400 K in 9 ps and then to 100 K, and relaxed it. r²SCAN at 500 eV (PAW, Γ point, dipole correction) then relaxed it for up to 12 steps, towards 0.12 eV/Å. Atoms tagged 0 stayed where the potentials put them, and those tagged 2 moved as one body. The undoped stacks' and crystalline oxides' values were calculated beforehand in the DFT code, with the same PAW files. A threshold shift is the vacuum step of a blank, which is the same stack with a layer of HfO₂, less this stack's.", "check_against_measurements": "This method missed its check: for six elements, differences between mean shifts were 0.32 V off, where 0.25 was allowed and predicting no change gives 0.44. That supports a large change's direction, and not its size. The other quantities are unchecked. Measured with Al alone, in other stacks: +40 mV for each 10¹⁴/cm² (Suarez-Segovia et al., IEEE Electron Device Letters), and +0.12 V for 0.56 nm of its oxide (Zheng et al., IEEE Transactions on Electron Devices, 2022). No measured shift was compared for Li.", "limits": "There is no silicon channel, gate metal or fixed charge, and the layer was put at the interface by hand. The potentials have no explicit long-range electrostatics. PET-MAD's energies favour large dipoles more than r²SCAN's do, so it probably exaggerates differences between layers. The slab's free faces can set its gap. The melt's height is fixed by an assumed volume for each oxide, which the added thickness mostly repeats.", "note": "This is one small glass. Its step scatters from glass to glass by 0.6 to 1.2 V, depending on the layer, so only the mean of many is a prediction. A state's shares are as the DFT code divides it among the atoms, and another division would give other shares.", "zero_of_the_shifts": "The blank only adds HfO₂ to HfO₂, which should shift nothing, yet its vacuum step lies 0.26 ± 0.05 V from that of the stack with no layer, for an unknown cause. So the zero of these shifts is unsure by about that much, and those from the blank were mostly more negative than the measured ones.", "threshold_shift_of_all_cells_V": {"mean": -0.305, "standard_error": 0.081, "cells": 128, "mean_from_the_stack_with_no_layer": -0.041}, "r2SCAN": {"vacuum_step_hafnia_less_silica_eV": -0.64, "slab_gap_eV": 4.073, "highest_filled_state_shares": {"O": 0.96, "Si": 0.0, "Hf": 0.04, "Al": 0.0, "Li": 0.0}, "lowest_empty_state_shares": {"O": 0.53, "Si": 0.02, "Hf": 0.4, "Al": 0.03, "Li": 0.01}, "threshold_shift_V": -1.201, "largest_force_left_eV_per_angstrom": 0.115, "dopants": {"Al": {"effective_coordination_number": 4.24, "oxygen_bond_angstrom": 1.79, "share_of_its_oxygens_on_Si": 0.43, "share_of_its_oxygens_on_Hf": 0.67}, "Li": {"effective_coordination_number": 2.41, "oxygen_bond_angstrom": 1.945, "share_of_its_oxygens_on_Si": 0.4, "share_of_its_oxygens_on_Hf": 0.6}}, "Si_O_Si_bridges": 41, "oxygens_on_one_Si": 14, "O_O_bonds": 0}, "structure_from_the_learned_potentials": {"cell_angstrom": [10.5, 10.5, 29.0], "elements": "O Si O Si O O Si Si O Si O Si O O O O Si O O O O Si Si O O O Si O O O O O Si O O O O Si O O O O Si O O Si Si Si O O O Si O O Si O O O O O O Si Si O O O O O Si Si Si Si O Hf O O Hf O O O Hf Hf O O O Hf O Hf O Hf O O Hf O O O O Hf O O O O O Hf Hf O O Hf Hf O O Hf Hf O Hf O O Hf O O O O O O O O Hf O Hf O Hf O O O O O O Hf O O O Hf Hf Hf O O Al O Al O Al Al Al O O Al O Li O Li O O", "tags": "001110000111110001010111100110010101011101101011111100110110000000000011112222222112121111212222121111112121222222222121111222211122121211112111111111111111111111", "positions_angstrom": [[10.264, 2.8, 5.752], [2.263, 7.018, 7.296], [4.934, 5.05, 12.423], [9.473, 1.728, 13.729], [2.122, 8.661, 10.83], [3.798, 2.827, 8.541], [10.419, 5.594, 7.792], [8.931, 3.667, 6.261], [3.517, 6.931, 6.293], [6.35, 4.957, 11.584], [7.195, 1.186, 10.138], [3.031, 2.409, 9.968], [6.902, 3.458, 11.464], [6.726, 9.269, 10.917], [2.628, 7.058, 8.877], [5.298, 7.05, 8.117], [6.586, 6.3, 8.709], [5.665, 7.931, 13.201], [7.691, 7.498, 8.774], [6.262, 5.623, 10.133], [1.378, 5.684, 7.113], [1.537, 2.69, 12.438], [6.424, 0.541, 15.363], [9.193, 2.717, 10.325], [0.617, 0.037, 11.422], [4.754, 1.205, 6.6], [3.985, 2.627, 6.937], [8.634, 9.629, 9.154], [7.121, 1.145, 16.76], [5.816, 10.239, 8.57], [1.142, 0.468, 6.382], [7.636, 10.25, 14.688], [9.658, 3.0, 8.822], [2.164, 4.896, 17.648], [2.437, 2.69, 6.388], [8.919, 2.916, 17.783], [10.167, 6.987, 8.568], [6.966, 7.094, 13.453], [2.856, 0.798, 10.085], [10.192, 0.303, 14.05], [7.506, 3.908, 5.474], [2.71, 5.908, 11.15], [7.093, 10.131, 9.641], [3.308, 9.922, 7.692], [10.33, 5.75, 12.843], [5.055, 7.336, 6.53], [1.657, 10.138, 10.278], [9.098, 8.029, 9.353], [3.951, 3.355, 10.932], [8.337, 1.636, 12.593], [9.574, 7.713, 10.839], [3.485, 4.645, 11.836], [1.452, 8.335, 6.788], [1.031, 9.946, 8.788], [3.052, 7.382, 10.396], [1.572, 2.89, 10.784], [5.306, 8.948, 6.306], [4.499, 7.847, 10.768], [6.781, 6.504, 14.984], [5.923, 6.235, 5.664], [10.247, 4.506, 8.974], [1.723, 9.815, 7.367], [6.281, 4.722, 6.236], [6.855, 5.044, 7.725], [4.933, 3.802, 6.308], [8.547, 2.899, 7.643], [9.44, 5.187, 6.57], [0.447, 2.175, 8.237], [0.943, 2.064, 6.667], [4.836, 10.209, 7.265], [8.653, 1.74, 16.716], [7.873, 2.209, 11.15], [9.118, 5.827, 17.69], [9.166, 8.96, 14.937], [0.676, 6.504, 23.462], [0.671, 8.945, 23.524], [9.426, 2.558, 23.101], [2.422, 6.553, 21.504], [4.172, 6.502, 23.461], [2.423, 1.305, 21.52], [2.422, 7.799, 23.093], [5.891, 6.355, 19.365], [0.068, 2.799, 13.114], [9.422, 9.278, 21.71], [4.418, 4.936, 15.588], [5.925, 2.557, 23.101], [7.299, 7.87, 19.44], [7.655, 9.55, 18.377], [0.38, 8.448, 13.516], [2.534, 6.219, 19.251], [5.92, 6.557, 21.503], [3.205, 2.538, 15.238], [0.675, 5.14, 21.985], [2.423, 4.023, 21.704], [7.674, 8.946, 23.526], [0.673, 3.702, 23.52], [4.61, 10.432, 12.565], [9.423, 7.801, 23.094], [4.231, 7.517, 18.778], [9.576, 8.568, 18.779], [8.337, 7.984, 13.309], [5.721, 9.886, 18.414], [4.236, 5.223, 19.851], [9.126, 6.769, 19.488], [4.173, 10.392, 22.002], [0.592, 0.141, 19.738], [9.426, 6.553, 21.507], [2.543, 4.334, 15.673], [7.674, 10.393, 22.004], [5.925, 4.028, 21.706], [7.674, 1.26, 23.478], [2.424, 2.555, 23.102], [0.673, 10.392, 22.002], [9.427, 4.023, 21.702], [7.676, 5.14, 21.983], [0.676, 1.258, 23.478], [4.171, 8.944, 23.522], [9.707, 1.541, 19.478], [4.174, 1.258, 23.477], [2.532, 9.829, 17.044], [9.505, 0.501, 17.463], [0.495, 5.605, 19.657], [0.517, 2.966, 19.174], [5.924, 9.282, 21.714], [7.677, 3.702, 23.516], [5.924, 1.309, 21.52], [5.922, 7.8, 23.093], [0.328, 8.868, 16.151], [4.297, 9.08, 17.419], [2.493, 9.669, 14.143], [4.173, 5.139, 21.985], [2.422, 9.278, 21.711], [7.638, 5.357, 19.888], [9.424, 1.304, 21.521], [7.99, 8.45, 16.585], [7.671, 6.505, 23.456], [5.752, 1.712, 14.48], [3.88, 0.761, 14.129], [0.393, 4.286, 15.782], [5.048, 10.192, 15.703], [4.172, 3.701, 23.518], [0.085, 4.367, 17.88], [2.029, 8.189, 15.331], [0.745, 9.452, 18.09], [8.967, 2.228, 15.2], [2.184, 1.325, 12.984], [9.845, 7.392, 12.485], [6.348, 6.261, 17.343], [1.071, 10.146, 13.081], [1.653, 7.785, 18.472], [5.295, 8.986, 11.844], [0.078, 5.648, 14.591], [8.011, 6.642, 16.454], [3.992, 7.64, 15.978], [2.434, 4.012, 12.966], [5.257, 6.378, 15.922], [9.38, 6.723, 15.275], [5.056, 3.294, 15.046], [7.342, 5.836, 12.496], [0.168, 5.028, 11.068], [8.0, 0.357, 19.801], [1.778, 6.24, 14.884]]}, "structure_after_r2SCAN": {"cell_angstrom": [10.5, 10.5, 29.0], "elements": "O Si O Si O O Si Si O Si O Si O O O O Si O O O O Si Si O O O Si O O O O O Si O O O O Si O O O O Si O O Si Si Si O O O Si O O Si O O O O O O Si Si O O O O O Si Si Si Si O Hf O O Hf O O O Hf Hf O O O Hf O Hf O Hf O O Hf O O O O Hf O O O O O Hf Hf O O Hf Hf O O Hf Hf O Hf O O Hf O O O O O O O O Hf O Hf O Hf O O O O O O Hf O O O Hf Hf Hf O O Al O Al O Al Al Al O O Al O Li O Li O O", "tags": "001110000111110001010111100110010101011101101011111100110110000000000011112222222112121111212222121111112121222222222121111222211122121211112111111111111111111111", "positions_angstrom": [[10.264, 2.8, 5.752], [2.263, 7.018, 7.296], [5.066, 5.064, 12.437], [9.606, 1.8, 13.662], [2.167, 8.698, 10.812], [3.798, 2.827, 8.541], [10.419, 5.594, 7.792], [8.931, 3.667, 6.261], [3.517, 6.931, 6.293], [6.466, 4.987, 11.583], [7.227, 1.219, 10.104], [3.093, 2.44, 9.979], [7.016, 3.488, 11.476], [6.867, 9.284, 10.852], [2.628, 7.058, 8.877], [5.298, 7.05, 8.117], [6.586, 6.3, 8.709], [5.823, 7.985, 13.093], [7.691, 7.498, 8.774], [6.258, 5.615, 10.123], [1.378, 5.684, 7.113], [1.65, 2.783, 12.405], [6.652, 0.674, 15.257], [9.252, 2.7, 10.325], [0.707, 0.133, 11.408], [4.754, 1.205, 6.6], [3.985, 2.627, 6.937], [8.637, 9.668, 8.986], [7.327, 1.284, 16.668], [5.816, 10.239, 8.57], [1.142, 0.468, 6.382], [7.871, 10.38, 14.608], [9.658, 3.0, 8.822], [2.4, 5.109, 17.504], [2.437, 2.69, 6.388], [9.135, 3.1, 17.662], [10.167, 6.987, 8.568], [7.162, 7.199, 13.347], [2.901, 0.83, 10.058], [10.403, 0.43, 14.035], [7.506, 3.908, 5.474], [2.882, 5.972, 11.139], [7.142, 10.17, 9.574], [3.308, 9.922, 7.692], [10.517, 5.893, 12.728], [5.055, 7.336, 6.53], [1.702, 10.175, 10.254], [9.107, 8.083, 9.291], [4.045, 3.371, 10.938], [8.458, 1.618, 12.55], [9.65, 7.914, 10.77], [3.623, 4.698, 11.818], [1.452, 8.335, 6.788], [1.031, 9.946, 8.788], [3.127, 7.443, 10.366], [1.658, 2.979, 10.753], [5.306, 8.948, 6.306], [4.564, 7.979, 10.682], [7.014, 6.616, 14.879], [5.923, 6.235, 5.664], [10.247, 4.506, 8.974], [1.723, 9.815, 7.367], [6.281, 4.722, 6.236], [6.855, 5.044, 7.725], [4.933, 3.802, 6.308], [8.547, 2.899, 7.643], [9.44, 5.187, 6.57], [0.447, 2.175, 8.237], [0.943, 2.064, 6.667], [4.836, 10.209, 7.265], [8.85, 1.91, 16.618], [7.931, 2.203, 11.143], [9.382, 6.006, 17.577], [9.394, 9.069, 14.856], [0.962, 6.747, 23.335], [0.957, 9.188, 23.396], [9.711, 2.8, 22.973], [2.708, 6.796, 21.376], [4.457, 6.746, 23.333], [2.709, 1.548, 21.392], [2.708, 8.042, 22.965], [6.17, 6.536, 19.247], [0.163, 2.891, 13.016], [9.708, 9.521, 21.583], [4.646, 5.053, 15.498], [6.211, 2.8, 22.974], [7.564, 8.059, 19.3], [7.894, 9.733, 18.252], [0.573, 8.573, 13.424], [2.81, 6.4, 19.132], [6.205, 6.8, 21.375], [3.435, 2.654, 15.152], [0.961, 5.383, 21.858], [2.709, 4.266, 21.576], [7.96, 9.189, 23.398], [0.959, 3.945, 23.392], [4.799, 10.549, 12.452], [9.708, 8.044, 22.966], [4.5, 7.661, 18.621], [9.836, 8.768, 18.642], [8.521, 8.097, 13.221], [5.955, 10.041, 18.277], [4.51, 5.423, 19.742], [9.404, 6.971, 19.362], [4.459, 10.635, 21.874], [0.855, 0.36, 19.6], [9.712, 6.796, 21.379], [2.772, 4.465, 15.542], [7.96, 10.636, 21.876], [6.21, 4.271, 21.579], [7.96, 1.503, 23.351], [2.709, 2.798, 22.974], [0.959, 10.635, 21.875], [9.713, 4.266, 21.574], [7.962, 5.383, 21.855], [0.962, 1.501, 23.351], [4.457, 9.187, 23.394], [9.954, 1.737, 19.35], [4.46, 1.501, 23.35], [2.776, 9.968, 16.883], [9.736, 0.682, 17.319], [0.763, 5.798, 19.529], [0.777, 3.149, 19.03], [6.21, 9.525, 21.586], [7.962, 3.945, 23.389], [6.21, 1.552, 21.392], [6.208, 8.043, 22.965], [0.576, 8.974, 16.054], [4.536, 9.227, 17.284], [2.717, 9.777, 14.032], [4.459, 5.382, 21.857], [2.708, 9.521, 21.583], [7.923, 5.568, 19.768], [9.71, 1.547, 21.393], [8.214, 8.572, 16.483], [7.957, 6.748, 23.329], [5.965, 1.838, 14.376], [4.095, 0.884, 14.027], [0.627, 4.415, 15.653], [5.283, 10.305, 15.57], [4.458, 3.944, 23.39], [0.343, 4.551, 17.761], [2.271, 8.305, 15.227], [0.999, 9.649, 17.969], [9.107, 2.391, 15.092], [2.331, 1.435, 12.938], [10.035, 7.539, 12.379], [6.604, 6.381, 17.228], [1.26, 10.272, 13.04], [1.945, 8.041, 18.48], [5.424, 9.06, 11.767], [0.304, 5.777, 14.47], [8.248, 6.766, 16.344], [4.239, 7.762, 15.863], [2.541, 4.103, 12.942], [5.496, 6.493, 15.821], [9.617, 6.85, 15.166], [5.283, 3.358, 15.126], [7.495, 5.919, 12.395], [0.208, 4.972, 11.057], [8.26, 0.537, 19.678], [2.01, 6.368, 14.74]]}, "run_times": ["melt and quench of 2 cells with the learned potential PET-MAD, 64 runs (162 atoms): 2,732 to 5,122 s each on 4 vCPUs (AMD EPYC, Intel Xeon).", "r²SCAN relaxation, 128 runs (162 atoms): 128 to 1,038 s each on 16 vCPUs (AMD EPYC, Intel Xeon).", "HSE06 single point, 4 runs (162 atoms): 562 to 957 s each on 16 vCPUs (AMD EPYC, Intel Xeon)."]}